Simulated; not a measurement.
{"formula": "La2IrAgIn", "space_group": "P2_1/m", "property": "relaxed structure and formation energy", "method": {"name": "r²SCAN", "program": "dft", "known_error": "On alloys and other crystals with few anions or none in our tests, it missed measured formation enthalpies by 0.05 eV per atom and volumes by 1.5% on average. Its competing phases and elements may have used any of our builds. Put on one zero, their energies agreed within 0.13 meV per atom in nine of ten, but about one magnetic run in fifty ended in another state."}, "notes": ["A learned potential took the relaxation's first steps, and DFT finished it. No distortion of lower symmetry was looked for, except any that an order of spins or orbitals brings, so the crystal may be unstable against one.", "The values with spin–orbit coupling rest on a further run, with no atom moved. All the others leave it out.", "The hull is built from a list of measured and predicted phases of these elements, in the same method. Most of those were relaxed by a learned potential and then loosely by DFT, which in a few left the potential's cell as it was.", "In our tests the cohesive energies of 22 transition metals missed by 0.4 eV per atom on average, and a compound carries its elements' errors in proportion.", "The states at the Fermi level are averaged over about 0.1 eV.", "A label such as La1 counts that element's sites, in the structure's order.", "The formation energy is relative to double hcp La, fcc Ir, fcc Ag and tetragonal In.", "Our list of phases has no other structure of this formula, so none was compared."], "values": {"formation_energy_eV_per_atom": -0.599, "energy_above_hull_meV_per_atom": 49, "cohesive_energy_eV_per_atom": 4.65, "band_gap_eV": 0.0, "states_at_fermi_level_per_eV_per_atom": 0.66, "unenhanced_sommerfeld_coefficient_mJ_per_K2_per_mol_of_atoms": 1.56, "density_g_per_cm3": 8.71, "volume_Å3_per_atom": 26.4, "magnetic_order": "none", "formation_energy_with_spin_orbit_eV_per_atom": -0.592, "band_gap_with_spin_orbit_eV": 0.0, "states_at_fermi_level_with_spin_orbit_per_eV_per_atom": 0.65, "dimensions_of_bonding": 3, "is_polar": false, "nearest_neighbours_Å": {"Ir–In": 2.73, "La–Ir": 2.88, "Ag–In": 2.93}, "neighbours": {"La1": "3 Ir (2 at 2.92 and 1 at 3.11 Å), 3 Ag (2 at 3.29 and 1 at 3.55 Å), 3 In (2 at 3.51 and 1 at 3.92 Å) and 3 La (1 at 3.66 and 2 at 3.92 Å)", "La2": "3 Ir (2 at 2.88 and 1 at 3.38 Å, the nearest two 98° apart), 3 Ag (2 at 3.29 and 1 at 3.54 Å), 3 In (1 at 3.50 and 2 at 3.60 Å) and 3 La (1 at 3.66 and 2 at 3.92 Å)", "Ir": "1 In at 2.73 Å, 6 La at 2.88 to 3.38 Å and 2 Ir at 3.02 Å", "Ag": "3 In (2 at 2.93 and 1 at 3.20 Å) and 6 La (4 at 3.29, 1 at 3.54 and 1 at 3.55 Å)", "In": "1 Ir at 2.73 Å, 3 Ag (2 at 2.93 and 1 at 3.20 Å), 2 In at 3.14 Å and 5 La (1 at 3.50, 2 at 3.51 and 2 at 3.60 Å)"}, "lowest_mixture_of_other_formulas": [{"formula": "LaAgIn", "space_group": "Imm2", "share_of_atoms": 0.6, "formation_energy_eV_per_atom": -0.546, "structure_is_from": "Alexandria"}, {"formula": "LaIr", "space_group": "P6_3/mmc", "share_of_atoms": 0.4, "formation_energy_eV_per_atom": -0.8, "structure_is_from": "Alexandria"}], "energy_above_that_mixture_meV_per_atom": 49}, "structure": {"cell": {"a": 7.811, "b": 4.347, "c": 8.373, "beta": 111.8}, "sites": [["La", "2e", 0.0306, 0.25, 0.2284], ["La", "2e", 0.6519, 0.25, 0.3857], ["Ir", "2e", 0.1087, 0.25, 0.6208], ["Ag", "2e", 0.673, 0.25, 0.8149], ["In", "2e", 0.3442, 0.25, 0.9564]], "relaxed_in": "r²SCAN", "before_relaxation": {"source": "a calculated one from the Alexandria database", "space_group": "P2_1/m", "cell": {"a": 7.808, "b": 4.395, "c": 8.358, "beta": 111.9}, "sites": [["La", "2e", 0.0278, 0.25, 0.2255], ["La", "2e", 0.653, 0.25, 0.3876], ["Ir", "2e", 0.1058, 0.25, 0.618], ["Ag", "2e", 0.6746, 0.25, 0.8123], ["In", "2e", 0.3449, 0.25, 0.957]]}}, "notes_on_the_results": {"notes": ["No lower state came from starting with parallel or opposed spins."]}, "run_times": {"relaxation_and_ground_state": ["The learned potential PET-MAD, first guess at the structure, which DFT may not use (10 atoms): 11 s on 4 vCPUs (Intel Xeon).", "r²SCAN single point, 3 runs (10 atoms): from 12 s (120 k-points, light settings) to 21 s (140 k-points, light settings) on 4 vCPUs, summing to 47 s.", "r²SCAN single point, 9 runs: from 7 s (10 atoms, 120 k-points, spin-polarised, light settings) to 16 s (20 atoms, 70 k-points, spin-polarised, light settings) on 16 vCPUs, summing to 98 s.", "r²SCAN relaxation (10 atoms, 144 k-points, 7 steps): 14 s on 16 vCPUs (AMD EPYC).", "r²SCAN single point with band energies (10 atoms, 180 k-points, bands at 226 k-points): 22 s on 16 vCPUs (AMD EPYC).", "r²SCAN single point with density of states (10 atoms, 80 k-points, 640-point k-mesh for the density of states): 9 s on 16 vCPUs (AMD EPYC).", "r²SCAN+SOC single point with density of states (10 atoms, 80 k-points, 640-point k-mesh for the density of states): 42 s on 16 vCPUs (AMD EPYC).", "Together these used 53 vCPU-minutes."]}}